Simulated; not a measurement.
{"formula": "LiTbSe2", "space_group": "R-3m", "property": "point defect", "of": {"defect": "interstitial Li"}, "method": {"name": "r²SCAN supercell at one k-point, searched from several starting structures in PBEsol, corrected for its size, and set against HSE06's band edges", "program": "VASP 6.6.1, with our DFT code for the band edges and the permittivity, and pydefect 0.10.1 for the correction"}, "notes": ["Charges from +1 to −1 were calculated, in a supercell of 48 atoms whose images lie 10.7 Å apart. There, at one mean-value k-point, away from Γ, VASP relaxed six defect structures with PBEsol, and then, with r²SCAN, the best at each charge that the defect held. A relaxation stops, often at its first step in the second functional, once it is predicted to gain under 4 meV more in the first or 8 meV in the second, and that gain is counted. One that runs out of steps may have up to 50 meV left. The size correction (after Kumagai and Oba) uses a static permittivity of 17 to 21 by axis.", "Aligned by the mean electrostatic potential, HSE06's valence-band top lies 0.28 eV below r²SCAN's, and its conduction-band bottom 0.09 eV above r²SCAN's, whose gap is 1.94 eV with the supercell's settings. The 4f electrons of Tb are held in the core, so any band edge, level or trapping that they would bring is left out. Unless it is said below, a deep level stays put while those edges move, so its depth changes by that edge's shift.", "Only its likeliest places were calculated, so a lower one may have been missed. Only the nearest neighbours are listed, so longer bonds may be left out.", "The remaining notes are on the crystal's structure and ground state.", "Tb is calculated as trivalent, with its 4f electrons held in the core, so their moment and levels are left out. Its PAW file is pslibrary's, regenerated with an added f projector that was set by agreement with VASP.", "The gap in r²SCAN is typically 20 to 30% too narrow, by our tests."], "caution": "The crystal's structure or ground state is in some doubt; see the notes after the results.", "structure": {"cell": {"a": 4.074, "c": 19.484}, "sites": [["Li", "3a", 0, 0, 0], ["Tb", "3b", 0, 0, 0.5], ["Se", "6c", 0, 0, 0.2507]], "relaxed_in": "r²SCAN", "starting_structure": "a calculated one from the Materials Project"}, "values": {"host_band_gap_eV": 2.31, "stable_charges": [1, 0], "transition_levels": [{"charges": "+1/0", "above_valence_band_eV": 2.29, "below_conduction_band_eV": 0.02, "kind": "shallow donor"}], "formation_energy_with_fermi_level_at_valence_band_top_eV": {"+1": -1.55, "0": 0.73}, "formation_energy_with_fermi_level_in_mid_gap_eV": -0.4, "growth_for_these_energies": {"favours_the_defect": "most", "chemical_potentials_from_elements_at_0_K_eV": {"Li": -0.64}, "in_equilibrium_with": ["solid Li₂Se from the Materials Project", "solid Li₃Tb₅Se₈ from Alexandria"]}, "opposite_growth": {"chemical_potentials_from_elements_at_0_K_eV": {"Li": -2.3}, "in_equilibrium_with": ["elemental Se", "solid Tb₈Se₁₅ from the Materials Project"], "adds_to_formation_energy_eV": 1.66}}, "ground_state": {"method": "r²SCAN", "program": "our DFT code", "energy_above_hull_meV_per_atom": 0, "magnetic_order_without_4f_moments": "none"}, "notes_on_the_results": {"notes": ["The level (+1/0) is shallow: no deeper state of its electron was found by a search that began in PBEsol, and a hydrogen-like model with a calculated band mass of 0.43 free-electron masses binds it by roughly 0.016 eV.", "At a charge of +1, it has 4 Se at 2.35 to 2.52 Å and 3 Li at 2.85 Å.", "From its element at 0 K, whatever else that would form, it costs 0.64 eV less.", "With the Fermi level less than 1.55 eV above the valence-band top its energy is below zero, so it would form until it had pushed the Fermi level back.", "The remaining notes are on the crystal's structure and ground state.", "Learned potentials relaxed some other structures of this formula and put them higher, and DFT didn't calculate them, so one may still be lower."], "on_the_method": {"known_error": "This sort of defect wasn't checked systematically, but donors' levels deeper than 0.1 eV were 0.4 eV from measured ones on average, and anion vacancies' 0.6 eV; formation energies were 0.5 eV off for Schottky and Frenkel pairs, nearly all in halides, and a like calculation of neutral oxygen vacancies was 0.8 eV off."}}, "run_times": {"this_property": ["Our DFT code, r²SCAN single point (4 atoms, 108 k-points): 7 s on 4 vCPUs (AMD EPYC).", "Our DFT code, HSE06 single point with band energies (4 atoms, 108 k-points, bands at 1 k-point): 25 s on 16 vCPUs (AMD EPYC).", "Our DFT code, r²SCAN single point with band energies (4 atoms, 196 k-points, bands at 4 k-points): 8 s on 4 vCPUs (AMD EPYC).", "Our DFT code, r²SCAN DFPT Γ-point phonons, permittivity and Born charges with their ground state (4 atoms, 108 k-points, 864-point k-mesh for the field's response in a reduced basis, 1,176-point k-mesh for the sum of the electric susceptibility): 3.1 min on 4 vCPUs (Intel Xeon 6975P-C).", "Our DFT code, r²SCAN DFPT Γ-point phonons with their ground state (4 atoms, 392 k-points): 1.7 min on 4 vCPUs (Intel Xeon 6975P-C).", "pydefect, finite-size charge corrections, 6 runs: 2 to 3 s each on 4 vCPUs (Intel Xeon), summing to 13 s.", "Its runs, timed or not, include those on the perfect crystal, and any on an element, but not those behind its hull of competing phases."]}}